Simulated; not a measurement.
{"formula": "Rb3SbSe3", "space_group": "P2_13", "property": "electric field gradients and quadrupole couplings", "method": {"name": "r²SCAN+rVV10", "program": "dft", "known_error": "In our tests on 74 crystals, 83 quadrupole couplings of various elements lay typically 10% from the measured ones, and within 25% four times in five, though small ones can be far off."}, "notes": ["The gradients are for atoms at rest. Vzz is the tensor's principal value of largest size. A coupling is the size of eQVzz/h, for the isotope's tabulated quadrupole moment Q (Stone, IAEA, INDC(NDS)-0833, 2021). A site's number counts its element's sites in the structure's order.", "Spin–orbit coupling is left out, which can move the gradients at and beside Sb. In our tests it moved some heavy elements' by next to nothing, and Bi's in Bi₂Se₃ by over half.", "The remaining notes are on the crystal's structure and ground state.", "The gap in r²SCAN+rVV10 is typically 20 to 30% too narrow, by our tests."], "structure": {"cell": {"a": 10.095}, "sites": [["Rb", "4a", 0.0733, 0.0733, 0.0733], ["Rb", "4a", 0.3126, 0.3126, 0.3126], ["Rb", "4a", 0.8196, 0.8196, 0.8196], ["Sb", "4a", 0.5293, 0.5293, 0.5293], ["Se", "12b", 0.0036, 0.2135, 0.3965]], "relaxed_in": "r²SCAN+rVV10", "starting_structure": "a measured one from the Crystallography Open Database"}, "values": {"sites": {"Rb1": {"Vzz_1e21_V_per_m2": -0.96, "asymmetry": 0.0, "isotope": "87Rb", "quadrupole_coupling_size_MHz": 3.1, "highest_NQR_line_MHz": 1.55}, "Rb2": {"Vzz_1e21_V_per_m2": -2.26, "asymmetry": 0.0, "isotope": "87Rb", "quadrupole_coupling_size_MHz": 7.3, "highest_NQR_line_MHz": 3.65}, "Rb3": {"Vzz_1e21_V_per_m2": 0.7, "asymmetry": 0.0, "isotope": "87Rb", "quadrupole_coupling_size_MHz": 2.25, "highest_NQR_line_MHz": 1.12}, "Sb": {"Vzz_1e21_V_per_m2": -23.6, "asymmetry": 0.0, "Vzz_axis": "along ⟨111⟩", "isotope": "121Sb", "quadrupole_coupling_size_MHz": 310, "highest_NQR_line_MHz": 93.1}, "Se": {"Vzz_1e21_V_per_m2": 34.3, "asymmetry": 0.1}}}, "ground_state": {"method": "r²SCAN+rVV10", "program": "dft", "energy_above_hull_meV_per_atom": 0, "magnetic_order": "none"}, "notes_on_the_results": {"notes": ["Among the atoms of Sb, Vzz lies along 4 different directions.", "By Löwdin's projections, Sb's p orbital along the axis of Vzz holds 1.13 electrons, and the two across it 0.81 each on average. These counts move charge from anions to cations, so they compare only between sites with like neighbours, and to about 0.03 electron. In our tests such counts followed large changes of a gradient, but not always those of about 10%."]}, "run_times": {"this_property": ["r²SCAN+rVV10 single point with electric field gradients (28 atoms, 54 k-points): 20 s on 16 vCPUs (AMD EPYC).", "r²SCAN+rVV10 single point (28 atoms, 54 k-points): 37 s on 16 vCPUs (AMD EPYC).", "Together these used 15 vCPU-minutes."]}}